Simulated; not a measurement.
{"formula": "Rh", "space_group": "Fm-3m", "property": "dilute substitutional solute", "of": {"solute": "Mo"}, "method": {"name": "r²SCAN supercell, relaxed in a fixed cell and corrected for its strain", "program": "dft", "known_error": "In pure non-magnetic metals, plain r²SCAN missed 22 measured heats of solution by 0.13 eV on average and up to 0.5, 32 changes of volume by 0.6 Å³ and up to 3.8, with transition metals' the worst, and 18 bindings with a vacancy by 0.07 eV and up to 0.2, and all three heats at saturation were 0.3 to 0.7 eV too high."}, "notes": ["One atom of Mo took the place of one of Rh in a supercell of 48 atoms that repeats every 9.3 Å, and the atoms were relaxed in the fixed cell.", "No site between the atoms was calculated. Each relaxation kept its starting symmetry, so a lower form with less would have been missed. Zero-point motion and the entropy of vibrations are left out."], "values": {"replaces": "Rh", "heat_of_solution_from_its_element_eV": -1.01, "heat_of_solution_at_saturation_eV": 0.23, "change_of_volume_Å3_per_solute_atom": 1.5, "strongest_binding_with_a_neighbouring_vacancy_eV": -0.11}, "structure": {"cell": {"a": 3.8}, "sites": [["Rh", "4a", 0, 0, 0]], "relaxed_in": "r²SCAN", "starting_structure": "a measured one from the Crystallography Open Database"}, "ground_state": {"method": "r²SCAN", "program": "dft", "energy_above_hull_meV_per_atom": 0, "magnetic_order": "none"}, "notes_on_the_results": {"notes": ["Its heat of solution is −1.01 eV, counted from bcc Mo (space group Im-3m), so dissolving it gives off heat. At saturation the heat is 0.23 eV, with a chemical potential, counted from the element at 0 K, of −1.23 eV for Mo, in equilibrium with solid MoRh₈ from OQMD. That heat depends on how stable solid MoRh₈ really is, for which only a predicted structure was used. The higher that is, the less dissolves.", "Relaxing moves the nearest atoms: 12 Rh by 0.02 Å inwards on average. By the cell's stress and the host's bulk modulus, each atom of Mo would swell the crystal by 1.5 Å³, or 11% of a mean atom's volume. The Mo has next to no moment.", "Its binding energy with a vacancy of Rh at 2.69 Å is −0.11 eV, so they repel. There the Mo moves 0.04 Å towards the empty site. That is counted from the solute and the vacancy in cells of their own, with every cell corrected for its strain."]}, "run_times": {"this_property": ["Choice of a supercell: 4 s on 16 vCPUs (AMD EPYC).", "r²SCAN single point, 3 runs (1 atom, 12,096 k-points): 37 to 44 s each on 4 vCPUs (AMD EPYC), summing to 2.0 min.", "r²SCAN single point, 7 runs: from 52 s (48 atoms, 3×3×3 k-mesh, spin-polarised) to 4.7 min (47 atoms, 252 k-points) on 16 vCPUs (AMD EPYC), summing to 16 min.", "r²SCAN relaxation in a fixed cell, 6 runs (3×3×3 k-mesh): from 27 s (48 atoms, 4 steps) to 73 s (47 atoms, 5 steps) on 16 vCPUs (AMD EPYC), summing to 4.2 min.", "Together these used 5.7 vCPU-hours.", "Its runs, timed or not, include those on the perfect crystal, but not any shared ones behind its elements' energies and its competing phases."]}}